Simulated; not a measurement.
{"property": "XPS core-level shifts at a defect", "host": "silicon", "formula": "Si", "space_group": "Fd-3m", "defect": "Pd on a site of Si", "symbol": "Pd_Si(+2)", "charge": 2, "method": "Every value is calculated by DFT, and not measured, in the plane-wave PAW program VASP 6.6.1. The cell has 216 sites, on a lattice from r²SCAN in our DFT code, with one mean-value k-point, a cutoff of 320 eV and the PAW files Pd and Si_GW. The start is the lowest state of this charge in an earlier search of many sites, shapes and spins, in r²SCAN and HSE06. Its relaxation is in the meta-GGA r²SCAN, as a closed shell. That state's bonds, charges and core levels are used to choose at most three atoms, within 5.5 Å of the defect. On that structure, r²SCAN, the screened hybrid HSE06 and the GGA PBEsol give each one's binding energy as the difference of two total energies (ΔSCF), without and with a whole core hole. Its electron leaves the cell, the valence electrons relax, and the atoms and the other core electrons are held. The hole has no spin, and there is no spin–orbit coupling. Such an energy holds a constant of the PAW file, so only its shift is given, from a reference in the same supercell. Our own code aligns each cell with the perfect one by its far atoms' core levels, and takes out the potential of a charged defect's images, as Kumagai and Oba's point charges (Phys. Rev. B 89, 195205) in the crystal's calculated static permittivity. The warm-ups start from neutral atoms' density, which in a charged cell draws a harmless warning from VASP's mixer (BRMIX).", "definitions": "A positive shift is to a higher binding energy. It's that between two peaks of one sample, with one Fermi level, in the limit of few defects. A defect that moves the Fermi level also moves all the peaks together, which isn't counted. A charged defect's own potential is counted, with no screening by free carriers or by a nearby defect of the other sign. The initial-state part is from the Kohn–Sham core level in the ground state, and the screening part is the rest, which is negative where the electrons screen the hole better than at the reference. The final state is the one that an SCF with a closed shell reached, and there are no satellites, widths or intensities. Few atoms lie beside a dilute defect, so a shift doesn't show that its peak could be seen. A small v is a vacancy.", "lab_check": "This method missed its lab check, whose mark was a mean miss of 25%. On 36 shifts of a host's atom with one or two known bonds changed, r²SCAN's mean miss was 0.63 eV, or 56% of the measured shifts' mean size (59% in HSE06 and 52% in PBEsol). Of the 34 that were measured at 0.3 eV or more, it gave 33 the right sign and 1 almost no shift, but it gave the smaller shift of Si–H in silicon the wrong sign. All are lines of O, C, Si, Ge or As, so no metal's line was checked, and none was measured at a lone defect in a bulk crystal. They are of the same bond at a surface, at an interface or in a film, where its strain, screening and charge differ. Our shift was too large in 13 of the 14 where our defect was charged (mostly O–H), and too small in 15 of the 22 where it was neutral. On 6 shifts between two forms of a guest, mostly in heavily doped or implanted samples, r²SCAN's mean miss was 2.55 eV (89%), with every sign right. Most of that miss is from two shifts in SiO₂ between forms of opposite charge, which it made about 2.5 times too large.", "known_error": "In our tests in r²SCAN, a cell about twice as large moved 35 shifts at 16 charged defects by a mean 0.02 eV (1.5% of their mean size) and at most 0.08, and 12 shifts at 6 neutral ones by a mean 0.04 eV (6%) and at most 0.15, at a deep defect in silicon. A cutoff of 600 eV with harder PAW files for the light elements moved 20 shifts by a mean 0.01 eV (0.7%). Like atoms' core levels in the perfect cells differ by up to 0.04 eV, and mostly by under 0.01, so a shift of under 0.1 eV means little. Searching 61 defects again, with three times the random moves, found a lower state at 7 of their 183 stable charges (4%).", "notes": ["Of the reference Pd_Si(0): In the search for starts, another spin was too close to this closed shell to tell which is lower.", "With one k-point, atoms that should be alike beside a deep defect in silicon can differ in their places and shifts, and the most shifted of them is the one given. ", "In our tests on a few gas molecules, the frozen core of this PAW file for Si made Si 2p shifts about 10% larger than all-electron ΔSCF's in PySCF with bonds to F or Cl, and about 20% with bonds to O."], "lines": [{"line": "Pd 3d", "atom": "Pd1", "which": "the defect's own Pd", "neighbours_in_r²SCAN": "4 Si at 2.39 Å", "against": "the line of Pd_Si(0) in the same crystal", "no_value": {"r²SCAN": "With the core hole, the far atoms feel about half of the usual charge or less, by a rough test of ours. So unless a filled defect level is only polarised, the valence band may have given the defect much of an electron, leaving a hole spread over the cell, whose energy this cell can't give."}}, {"line": "Si 2p", "atom": "Si2", "which": "the Si whose bonds the defect changes most, or one of several such, which is on or near a site of its own, 2.4 Å from the nearest part of the defect", "neighbours_in_r²SCAN": "3 Si at 2.37 Å and 1 Pd at 2.39 Å", "against": "the line of Si in the perfect crystal", "no_value": {"r²SCAN": "With the core hole, a level was partly filled."}}], "structure_in_r²SCAN": {"shape": "One Pd lies on a 4-fold site of Si, with 4 Si at 2.39 Å.", "largest_force_eV_per_Å": 0.02, "triplet_above_the_closed_shell_at_this_structure_and_k_point_eV": 0.44, "references": {"Pd_Si(0)": "One Pd lies on a 4-fold site of Si, with 4 Si at 2.33 to 2.37 Å."}, "primitive_cell_Å": ["0.0000 2.7221 -2.7221", "-2.7221 -2.7221 0.0000", "0.0000 2.7221 2.7221"], "supercell_matrix": [[-3, -6, -3], [-3, 0, 3], [-3, 0, -3]], "nearest_image_Å": 16.3}, "run_times": ["r²SCAN relaxation in VASP, with core levels and a triplet's single point, 2 runs (216 atoms): 966 to 1,272 s each on 16 vCPUs (AMD EPYC).", "r²SCAN relaxation of the perfect cell in VASP, with core levels and Bader charges (216 atoms): 466 s on 16 vCPUs (AMD EPYC).", "r²SCAN single point in VASP, and its Bader charges in critic2 (216 atoms): 447 s on 16 vCPUs (Intel Xeon).", "r²SCAN single points without a core hole and with each, in VASP, from a semilocal warm-up, 3 runs (216 atoms): 488 to 815 s each on 16 vCPUs (AMD EPYC, Intel Xeon)."]}